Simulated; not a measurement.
{"series": "Wet etching by H₃PO₄, with 3 further water molecules: SiR with three bridges to the cage Si₄O₆", "what_changes": "the group R on the centre", "about": "These values are gathered from the members' own records, and the series may have further members that aren't given here. A pair of members is compared in the methods that have both. The methods disagree on it if two put it in opposite orders, each by more than any stated margin, and it's otherwise too close to tell if one is within that margin. Signs are counted likewise. A percentage is null where the mean size is within the margin. Agreement between methods doesn't show that they're right.", "quantities": [{"quantity": "the free-energy barrier at 25 °C, in kJ/mol, as the largest rise from the separate reactants, their complex or an intermediate", "methods_and_checks": ["Each cluster is a free molecule, whose name gives the bond that breaks after a dash, or as atoms 1 and 2 of its SMILES, and one step's rate isn't a film's etch rate. The functionals' values are def2-TZVPD single points by PySCF 2.15.1, in SMD water unless another continuum is named, on B3LYP-D4's structures, which a learned potential proposed, and with B3LYP-D4's vibrations. Any CCSD(T) is Psi4 1.11's DLPNO, with MP2's correction to the basis limit and ωB97M-V's solvation. The separate reactants are the cluster alone, and the etchant with its waters, each at 1 mol/L but for water, which is pure. Every method's barrier is along the path whose top is the lowest found by ωB97M-V, though it may start from a minimum beside that path, and every method's highest free energy is on that same path, which needn't be the lowest by the other methods. These calculations missed their check against measurements. ωB97M-V's barriers are 13 kJ/mol (17%) off on average for molecules in water, and order 49 of 53 clearly different pairs rightly, but its differences are about as far off as the measured ones are large. Against films' etch rates it's 27 kJ/mol (30%) off for Si, Ge and their compounds, and 44 (54%) too low for metals' oxides. It orders only 24 of 35 clear pairs of films rightly, and wrongly makes nitride faster than silica in dilute HF, and Ge slower than Si in H₂O₂."], "members": [{"member": "Si(OH)–O at a corner of the cage Si₄O₆, whose other corners bear H", "note": "Associative.", "ωB97M-V": 58.3, "PBE0-D3(BJ)": 48.5, "r²SCAN-D4": 43.2, "LC-ωPBE-D3(BJ)": 53.7, "ωB97M-V in C-PCM": 60.0}, {"member": "SiF–O at a corner of the cage Si₄O₆, whose other corners bear H", "note": "Associative.", "ωB97M-V": 36.3, "PBE0-D3(BJ)": 37.5, "r²SCAN-D4": 32.5, "LC-ωPBE-D3(BJ)": 36.7, "ωB97M-V in C-PCM": 39.8}, {"member": "SiH–O at a corner of the cage Si₄O₆, whose other corners bear H", "note": "Associative.", "ωB97M-V": 44.5, "PBE0-D3(BJ)": 37.9, "r²SCAN-D4": 33.1, "LC-ωPBE-D3(BJ)": 37.2, "ωB97M-V in C-PCM": 49.3}, {"member": "Si(CH₃)–O at a corner of the cage Si₄O₆, whose other corners bear H", "note": "Associative.", "ωB97M-V": 71.8, "PBE0-D3(BJ)": 67.9, "r²SCAN-D4": 62.4, "LC-ωPBE-D3(BJ)": 65.7, "ωB97M-V in C-PCM": 78.0}], "agreement": {"margin": 4.0, "all methods": {"on_each_member's_sign": {"agree": 4, "disagree": 0}, "on_each_pair's_order": {"agree": 5, "disagree": 0, "too_close_to_tell": 1}}, "PBE0-D3(BJ) against ωB97M-V": {"on_each_member's_sign": {"agree": 4, "disagree": 0}, "on_each_pair's_order": {"agree": 5, "disagree": 0, "too_close_to_tell": 1}, "mean_difference": -4.77, "mean_absolute_difference_as_percent_of_the_mean_size": 10.2, "mean_absolute_difference_in_changes_between_members_as_percent_of_their_mean_size": 29.7}, "r²SCAN-D4 against ωB97M-V": {"on_each_member's_sign": {"agree": 4, "disagree": 0}, "on_each_pair's_order": {"agree": 5, "disagree": 0, "too_close_to_tell": 1}, "mean_difference": -9.92, "mean_absolute_difference_as_percent_of_the_mean_size": 18.8, "mean_absolute_difference_in_changes_between_members_as_percent_of_their_mean_size": 29.8}, "LC-ωPBE-D3(BJ) against ωB97M-V": {"on_each_member's_sign": {"agree": 4, "disagree": 0}, "on_each_pair's_order": {"agree": 5, "disagree": 0, "too_close_to_tell": 1}, "mean_difference": -4.4, "mean_absolute_difference_as_percent_of_the_mean_size": 8.7, "mean_absolute_difference_in_changes_between_members_as_percent_of_their_mean_size": 20.4}, "ωB97M-V in C-PCM against ωB97M-V": {"on_each_member's_sign": {"agree": 4, "disagree": 0}, "on_each_pair's_order": {"agree": 6, "disagree": 0}, "mean_difference": 4.05, "mean_absolute_difference_as_percent_of_the_mean_size": 7.7, "mean_absolute_difference_in_changes_between_members_as_percent_of_their_mean_size": 12.3}}}, {"quantity": "the path's highest free energy above the separate reactants at 25 °C, in kJ/mol", "methods_and_checks": ["Each cluster is a free molecule, whose name gives the bond that breaks after a dash, or as atoms 1 and 2 of its SMILES, and one step's rate isn't a film's etch rate. The functionals' values are def2-TZVPD single points by PySCF 2.15.1, in SMD water unless another continuum is named, on B3LYP-D4's structures, which a learned potential proposed, and with B3LYP-D4's vibrations. Any CCSD(T) is Psi4 1.11's DLPNO, with MP2's correction to the basis limit and ωB97M-V's solvation. The separate reactants are the cluster alone, and the etchant with its waters, each at 1 mol/L but for water, which is pure. Every method's barrier is along the path whose top is the lowest found by ωB97M-V, though it may start from a minimum beside that path, and every method's highest free energy is on that same path, which needn't be the lowest by the other methods. These calculations missed their check against measurements. ωB97M-V's barriers are 13 kJ/mol (17%) off on average for molecules in water, and order 49 of 53 clearly different pairs rightly, but its differences are about as far off as the measured ones are large. Against films' etch rates it's 27 kJ/mol (30%) off for Si, Ge and their compounds, and 44 (54%) too low for metals' oxides. It orders only 24 of 35 clear pairs of films rightly, and wrongly makes nitride faster than silica in dilute HF, and Ge slower than Si in H₂O₂."], "members": [{"member": "Si(OH)–O at a corner of the cage Si₄O₆, whose other corners bear H", "ωB97M-V": 58.3, "PBE0-D3(BJ)": 48.5, "r²SCAN-D4": 43.2, "LC-ωPBE-D3(BJ)": 53.7, "ωB97M-V in C-PCM": 60.0}, {"member": "SiF–O at a corner of the cage Si₄O₆, whose other corners bear H", "ωB97M-V": 36.3, "PBE0-D3(BJ)": 37.5, "r²SCAN-D4": 32.5, "LC-ωPBE-D3(BJ)": 36.7, "ωB97M-V in C-PCM": 39.8}, {"member": "SiH–O at a corner of the cage Si₄O₆, whose other corners bear H", "ωB97M-V": 44.5, "PBE0-D3(BJ)": 37.9, "r²SCAN-D4": 33.1, "LC-ωPBE-D3(BJ)": 37.2, "ωB97M-V in C-PCM": 49.3}, {"member": "Si(CH₃)–O at a corner of the cage Si₄O₆, whose other corners bear H", "ωB97M-V": 71.8, "PBE0-D3(BJ)": 67.9, "r²SCAN-D4": 62.4, "LC-ωPBE-D3(BJ)": 65.7, "ωB97M-V in C-PCM": 78.0}], "agreement": {"margin": 4.0, "all methods": {"on_each_member's_sign": {"agree": 4, "disagree": 0}, "on_each_pair's_order": {"agree": 5, "disagree": 0, "too_close_to_tell": 1}}, "PBE0-D3(BJ) against ωB97M-V": {"on_each_member's_sign": {"agree": 4, "disagree": 0}, "on_each_pair's_order": {"agree": 5, "disagree": 0, "too_close_to_tell": 1}, "mean_difference": -4.77, "mean_absolute_difference_as_percent_of_the_mean_size": 10.2, "mean_absolute_difference_in_changes_between_members_as_percent_of_their_mean_size": 29.7}, "r²SCAN-D4 against ωB97M-V": {"on_each_member's_sign": {"agree": 4, "disagree": 0}, "on_each_pair's_order": {"agree": 5, "disagree": 0, "too_close_to_tell": 1}, "mean_difference": -9.92, "mean_absolute_difference_as_percent_of_the_mean_size": 18.8, "mean_absolute_difference_in_changes_between_members_as_percent_of_their_mean_size": 29.8}, "LC-ωPBE-D3(BJ) against ωB97M-V": {"on_each_member's_sign": {"agree": 4, "disagree": 0}, "on_each_pair's_order": {"agree": 5, "disagree": 0, "too_close_to_tell": 1}, "mean_difference": -4.4, "mean_absolute_difference_as_percent_of_the_mean_size": 8.7, "mean_absolute_difference_in_changes_between_members_as_percent_of_their_mean_size": 20.4}, "ωB97M-V in C-PCM against ωB97M-V": {"on_each_member's_sign": {"agree": 4, "disagree": 0}, "on_each_pair's_order": {"agree": 6, "disagree": 0}, "mean_difference": 4.05, "mean_absolute_difference_as_percent_of_the_mean_size": 7.7, "mean_absolute_difference_in_changes_between_members_as_percent_of_their_mean_size": 12.3}}}, {"quantity": "the free energy of the whole reaction with the neutral reagent, between separate molecules with no explicit water at 25 °C, in kJ/mol", "methods_and_checks": ["Each cluster is a free molecule, whose name gives the bond that breaks after a dash, or as atoms 1 and 2 of its SMILES, and one step's rate isn't a film's etch rate. The functionals' values are def2-TZVPD single points by PySCF 2.15.1, in SMD water unless another continuum is named, on B3LYP-D4's structures, which a learned potential proposed, and with B3LYP-D4's vibrations. Any CCSD(T) is Psi4 1.11's DLPNO, with MP2's correction to the basis limit and ωB97M-V's solvation. The separate reactants are the cluster alone, and the etchant with its waters, each at 1 mol/L but for water, which is pure.", "Against eight measured equilibria, ωB97M-V's net reactions are 28 kJ/mol (109%) too favourable for the four in which HF replaces a borate's OH, and 6 (47%) off on average for the rest."], "members": [{"member": "Si(OH)–O at a corner of the cage Si₄O₆, whose other corners bear H", "ωB97M-V": -49.3, "PBE0-D3(BJ)": -56.6, "r²SCAN-D4": -57.9, "LC-ωPBE-D3(BJ)": -52.5, "CCSD(T)": -52.6, "ωB97M-V in C-PCM": -51.7}, {"member": "SiF–O at a corner of the cage Si₄O₆, whose other corners bear H", "ωB97M-V": -50.1, "PBE0-D3(BJ)": -57.7, "r²SCAN-D4": -58.6, "LC-ωPBE-D3(BJ)": -53.8, "CCSD(T)": -53.3, "ωB97M-V in C-PCM": -48.8}, {"member": "SiH–O at a corner of the cage Si₄O₆, whose other corners bear H", "ωB97M-V": -50.8, "PBE0-D3(BJ)": -58.3, "r²SCAN-D4": -59.9, "LC-ωPBE-D3(BJ)": -53.7, "CCSD(T)": -54.2, "ωB97M-V in C-PCM": -53.1}, {"member": "Si(CH₃)–O at a corner of the cage Si₄O₆, whose other corners bear H", "ωB97M-V": -47.8, "PBE0-D3(BJ)": -55.3, "r²SCAN-D4": -56.4, "LC-ωPBE-D3(BJ)": -51.2, "CCSD(T)": -50.7, "ωB97M-V in C-PCM": -50.6}], "agreement": {"margin": 4.0, "all methods": {"on_each_member's_sign": {"agree": 4, "disagree": 0}, "on_each_pair's_order": {"agree": 0, "disagree": 0, "too_close_to_tell": 6}}, "PBE0-D3(BJ) against ωB97M-V": {"on_each_member's_sign": {"agree": 4, "disagree": 0}, "on_each_pair's_order": {"agree": 0, "disagree": 0, "too_close_to_tell": 6}, "mean_difference": -7.48, "mean_absolute_difference_as_percent_of_the_mean_size": 15.1, "mean_absolute_difference_in_changes_between_members_as_percent_of_their_mean_size": null}, "r²SCAN-D4 against ωB97M-V": {"on_each_member's_sign": {"agree": 4, "disagree": 0}, "on_each_pair's_order": {"agree": 0, "disagree": 0, "too_close_to_tell": 6}, "mean_difference": -8.7, "mean_absolute_difference_as_percent_of_the_mean_size": 17.6, "mean_absolute_difference_in_changes_between_members_as_percent_of_their_mean_size": null}, "LC-ωPBE-D3(BJ) against ωB97M-V": {"on_each_member's_sign": {"agree": 4, "disagree": 0}, "on_each_pair's_order": {"agree": 0, "disagree": 0, "too_close_to_tell": 6}, "mean_difference": -3.3, "mean_absolute_difference_as_percent_of_the_mean_size": 6.7, "mean_absolute_difference_in_changes_between_members_as_percent_of_their_mean_size": null}, "CCSD(T) against ωB97M-V": {"on_each_member's_sign": {"agree": 4, "disagree": 0}, "on_each_pair's_order": {"agree": 0, "disagree": 0, "too_close_to_tell": 6}, "mean_difference": -3.2, "mean_absolute_difference_as_percent_of_the_mean_size": 6.5, "mean_absolute_difference_in_changes_between_members_as_percent_of_their_mean_size": null}, "ωB97M-V in C-PCM against ωB97M-V": {"on_each_member's_sign": {"agree": 4, "disagree": 0}, "on_each_pair's_order": {"agree": 0, "disagree": 0, "too_close_to_tell": 6}, "mean_difference": -1.55, "mean_absolute_difference_as_percent_of_the_mean_size": 4.4, "mean_absolute_difference_in_changes_between_members_as_percent_of_their_mean_size": null}}}]}